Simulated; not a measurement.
{"series": "Hf0.5Zr0.5O2 with 4 Y on cation sites, 2 X on cation sites and 2 anion vacancies, in a cell of 32 formula units, stress-free", "what_changes": "the element X", "about": "These values are gathered from the members' own records, and the series may have further members that aren't given here. A pair of members is compared in the methods that have both. The methods disagree on it if two put it in opposite orders, each by more than any stated margin, and it's otherwise too close to tell if one is within that margin. Signs are counted likewise. A percentage is null where the mean size is within the margin. Agreement between methods doesn't show that they're right.", "quantities": [{"quantity": "the monoclinic (P2₁/c) phase's energy over the polar phase's, in meV per formula unit"}, {"quantity": "the tetragonal (P4₂/nmc) phase's energy over the polar phase's, in meV per formula unit"}, {"quantity": "the polar phase's gap, in eV", "methods_and_checks": ["DFT, from structures that the learned potential PET-MAD proposed. Each semilocal functional has its own relaxations, and any other method is a single point on those of r²SCAN+rVV10. The gap counts a defect's level. The nearest checks against measurements follow. The HSE06 gap, against a film of Hf0.5Zr0.5O2: 6% too high on 1 value (mark 10%). This met our marks."], "agreement": {"margin": 0.03, "all methods": {"on_each_pair's_order": {"agree": 3, "disagree": 0}}, "r²SCAN against r²SCAN+rVV10": {"on_each_pair's_order": {"agree": 3, "disagree": 0}, "mean_difference": -0.00333, "mean_absolute_difference_as_percent_of_the_mean_size": 0.9}, "PBEsol against r²SCAN+rVV10": {"on_each_pair's_order": {"agree": 3, "disagree": 0}, "mean_difference": -0.397, "mean_absolute_difference_as_percent_of_the_mean_size": 12.0}, "HSE06 against r²SCAN+rVV10": {"on_each_pair's_order": {"agree": 3, "disagree": 0}, "mean_difference": 1.29, "mean_absolute_difference_as_percent_of_the_mean_size": 39.0}, "LDA against r²SCAN+rVV10": {"on_each_pair's_order": {"agree": 1, "disagree": 0}, "mean_difference": -0.455, "mean_absolute_difference_as_percent_of_the_mean_size": 12.0}}}, {"quantity": "the barrier to uniform reversal across the cation planes, in meV per formula unit"}, {"quantity": "the barrier on the lowest free path found, in meV per formula unit"}, {"quantity": "the polarisation that reverses across the cation planes, in μC/cm²", "methods_and_checks": ["DFT, from structures that the learned potential PET-MAD proposed. Each semilocal functional has its own relaxations, and any other method is a single point on those of r²SCAN+rVV10. The nearest checks against measurements follow, for r²SCAN+rVV10. The polarisation by the tetragonal route, against spontaneous ones inferred from Y-doped HfO2 films: 12% off on 3 values (mark 20%). This met our marks. That polarisation, against √3 times the remanent one of (111) HfO2 films with Ce, Y or Zr: 2.1 times as large on 5 values (mark 20%); the changes are 46% off; 2 of 2 go the right way. This missed our marks. A remanent value counts only the part of a film that is polar and switches."]}]}